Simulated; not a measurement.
{"formula": "NaI", "space_group": "Fm-3m", "property": "the elastic constants, and the bulk, shear and Young's moduli", "method": {"name": "small strains, starting from the crystal as relaxed in r²SCAN+D3", "program": "our DFT code", "run_in": "r²SCAN+D3", "as_run": ["Our DFT code strained the relaxed crystal, in r²SCAN+D3."], "in_general": "The cell is strained slightly along each independent direction, its atoms are relaxed, and the elastic constants are read from the stresses, in the ground state's own method and magnetic order. The moduli are Hill's means for a dense polycrystal at 0 K. They say how a perfect crystal gives at first, and nothing of when it yields or breaks. Our DFT code, VASP or ABINIT gives the forces and stresses, and our own scripts fit the constants to them. Outside our DFT code they also relax the atoms, and they correct VASP's stress for its cutoff."}, "notes": ["Our DFT code strained the relaxed crystal, in r²SCAN+D3."], "structure": {"cell": {"a": 6.39}, "sites": [["Na", "4a", 0, 0, 0], ["I", "4b", 0.5, 0.5, 0.5]], "relaxed_in": "r²SCAN+D3", "starting_structure": "a measured one from the Crystallography Open Database"}, "values": {"bulk_modulus_in_GPa": 19, "shear_modulus_in_GPa": 11, "Young's_modulus_in_GPa": 28}, "notes_on_the_results": {"notes": ["Elastic constants in GPa (atoms relaxed under strains of about 1%): C₁₁ = 40.8, C₁₂ = 7.8, C₄₄ = 8.5.", "A polycrystal, by Hill's mean: bulk modulus 18.8 GPa, shear modulus 11.1 GPa, Young's modulus 27.8 GPa, Poisson's ratio 0.25."]}, "run_times": {"this_calculation": ["Our DFT code, r²SCAN+D3 relaxation in a fixed cell for the elastic constants, 2 runs (2 atoms, 7×7×7 k-mesh, 1 step): 3 s each on 4 vCPUs (Intel Xeon)."]}}